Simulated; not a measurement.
{"formula": "C16H14N2O4Pb", "space_group": "C2/c", "property": "electric field gradients and quadrupole couplings", "method": {"name": "r²SCAN+rVV10", "program": "dft", "known_error": "In our tests on 74 crystals, 83 quadrupole couplings of various elements lay typically 10% from the measured ones, and within 25% four times in five, though small ones can be far off."}, "notes": ["The gradients are for atoms at rest. Vzz is the tensor's principal value of largest size. A coupling is the size of eQVzz/h, for the isotope's tabulated quadrupole moment Q (Stone, IAEA, INDC(NDS)-0833, 2021). A site's number counts its element's sites in the structure's order.", "Spin–orbit coupling is left out, which can move the gradients at and beside Pb. In our tests it moved some heavy elements' by next to nothing, and Bi's in Bi₂Se₃ by over half.", "We haven't compared a gradient at Pb with measurement, so the known error doesn't cover it.", "Our tests had no ²H, and no ¹⁴N in a molecule. Where water or a CH₃, NH₃ or NH₄ group turns, a measured coupling is an average, and can be far smaller.", "The remaining notes are on the crystal's structure and ground state.", "The gap in r²SCAN+rVV10 is typically 20 to 30% too narrow, by our tests."], "caution": "Some of these results are doubtful; see the notes after them.", "structure": {"cell": {"a": 10.88, "b": 20.422, "c": 6.92, "beta": 106.18}, "sites": [["N", "8f", 0.068, 0.1575, 0.4486], ["H", "8f", 0.0675, 0.3811, 0.427], ["H", "8f", 0.0841, 0.4105, 0.897], ["H", "8f", 0.0824, 0.5022, 0.4159], ["H", "8f", 0.1539, 0.109, 0.71], ["H", "8f", 0.1779, 0.3194, 0.7371], ["H", "8f", 0.1574, 0.4501, 0.1284], ["H", "8f", 0.2242, 0.2091, 0.9093], ["Pb", "4e", 0, 0.0538, 0.25], ["C", "8f", 0.0361, 0.3356, 0.3476], ["C", "8f", 0.0359, 0.2154, 0.3544], ["C", "8f", 0.0724, 0.2758, 0.4546], ["C", "8f", 0.1317, 0.1568, 0.6415], ["C", "8f", 0.1439, 0.2738, 0.6586], ["C", "8f", 0.1381, 0.4535, 0.9649], ["C", "8f", 0.1715, 0.214, 0.7525], ["C", "8f", 0.2349, 0.0428, 0.083], ["O", "8f", 0.1805, 0.0125, 0.5698], ["O", "8f", 0.1888, 0.0951, 0.1304]], "relaxed_in": "r²SCAN+rVV10", "starting_structure": "a measured one from the Crystallography Open Database"}, "values": {"sites": {"N": {"Vzz_1e21_V_per_m2": -7.62, "asymmetry": 0.16, "Vzz_axis": "at 57° to its shortest bond (to C)", "isotope": "14N", "quadrupole_coupling_size_MHz": 3.77, "highest_NQR_line_MHz": 2.97}, "H1": {"Vzz_1e21_V_per_m2": 2.85, "asymmetry": 0.07, "isotope": "2H", "quadrupole_coupling_size_MHz": 0.197, "highest_NQR_line_MHz": 0.151}, "H2": {"Vzz_1e21_V_per_m2": 2.87, "asymmetry": 0.03, "isotope": "2H", "quadrupole_coupling_size_MHz": 0.198, "highest_NQR_line_MHz": 0.15}, "H3": {"Vzz_1e21_V_per_m2": 2.87, "asymmetry": 0.02, "isotope": "2H", "quadrupole_coupling_size_MHz": 0.199, "highest_NQR_line_MHz": 0.15}, "H4": {"Vzz_1e21_V_per_m2": 2.77, "asymmetry": 0.07, "isotope": "2H", "quadrupole_coupling_size_MHz": 0.191, "highest_NQR_line_MHz": 0.147}, "H5": {"Vzz_1e21_V_per_m2": 2.61, "asymmetry": 0.06, "isotope": "2H", "quadrupole_coupling_size_MHz": 0.18, "highest_NQR_line_MHz": 0.138}, "H6": {"Vzz_1e21_V_per_m2": 2.74, "asymmetry": 0.02, "isotope": "2H", "quadrupole_coupling_size_MHz": 0.189, "highest_NQR_line_MHz": 0.143}, "H7": {"Vzz_1e21_V_per_m2": 2.91, "asymmetry": 0.06, "isotope": "2H", "quadrupole_coupling_size_MHz": 0.201, "highest_NQR_line_MHz": 0.154}, "Pb": {"Vzz_1e21_V_per_m2": 17.5, "asymmetry": 0.92}, "C1": {"Vzz_1e21_V_per_m2": 2.8, "asymmetry": 0.38}, "C2": {"Vzz_1e21_V_per_m2": 2.2, "asymmetry": 0.89}, "C3": {"Vzz_1e21_V_per_m2": 2.84, "asymmetry": 0.12}, "C4": {"Vzz_1e21_V_per_m2": 3.5, "asymmetry": 0.68}, "C5": {"Vzz_1e21_V_per_m2": 3.9, "asymmetry": 0.17}, "C6": {"Vzz_1e21_V_per_m2": 0.49, "asymmetry": 0.18}, "C7": {"Vzz_1e21_V_per_m2": 3.0, "asymmetry": 0.12}, "C8": {"Vzz_1e21_V_per_m2": 3.93, "asymmetry": 0.28}, "O1": {"Vzz_1e21_V_per_m2": -12.7, "asymmetry": 0.56, "isotope": "17O", "quadrupole_coupling_size_MHz": 7.87, "highest_NQR_line_MHz": 2.24}, "O2": {"Vzz_1e21_V_per_m2": -11.7, "asymmetry": 0.52, "isotope": "17O", "quadrupole_coupling_size_MHz": 7.22, "highest_NQR_line_MHz": 2.07}}}, "ground_state": {"method": "r²SCAN+rVV10", "program": "dft", "energy_above_hull_meV_per_atom": 151, "magnetic_order": "none"}, "notes_on_the_results": {"notes": ["By Löwdin's projections, N's p orbital along the axis of Vzz holds 1.52 electrons, and the two across it 1.18 each on average. These counts move charge from anions to cations, so they compare only between sites with like neighbours, and to about 0.03 electron. In our tests such counts followed large changes of a gradient, but not always those of about 10%.", "Where the asymmetry is near 1, Vzz's sign and axis say little.", "The remaining notes are on the crystal's structure and ground state.", "Its volume ends 7% smaller and its cell's c ends 7% shorter than in the measured structure from which it began. The calculation leaves out thermal and zero-point expansion."]}, "run_times": {"this_property": ["r²SCAN+rVV10 single point with electric field gradients (74 atoms, 60 k-points): 31 s on 16 vCPUs (AMD EPYC).", "r²SCAN+rVV10 single point (74 atoms, 60 k-points): 44 s on 16 vCPUs (AMD EPYC).", "Together these used 20 vCPU-minutes."]}}